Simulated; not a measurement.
{"formula": "TlAcBi2O6", "space_group": "R3", "property": "refractive index and optical absorption", "method": {"name": "r²SCAN by independent particles, moved to HSE06's gap, without excitons, local fields, phonons or spin–orbit coupling", "program": "dft", "known_error": "In our tests on 54 crystals with direct gaps over 1.2 eV, it missed the refractive index measured below the gap by 3% on average, while Abbe numbers were about a quarter too high, and absorption near the edge was often only half the measured."}, "notes": ["If p, d or f levels of Tl and Bi form a band edge, spin–orbit coupling mixes them, which can brighten a weak or forbidden transition, though not one that parity forbids.", "The onsets share the error of HSE06's gap. In our tests on 56 compounds of Tl, Pb or Bi, HSE06 without spin–orbit coupling missed the measured gap by 0.5 eV on average, and was usually too wide.", "Coordinates of k are in the reciprocal axes of the conventional cell.", "The remaining notes are on the crystal's structure and ground state.", "The gap in r²SCAN is typically 20 to 30% too narrow, by our tests.", "With spin–orbit coupling a gap in r²SCAN is usually too narrow, so it needn't be nearer the real one than the gap without."], "caution": "Some of these results are doubtful; see the notes after them.", "values": {"refractive_index_at_long_wavelengths": 2.32, "electronic_permittivity": 5.4, "refractive_index_at_589_nm": 2.45, "refractive_index_at_589_nm_by_polarisation": {"across c": 2.49, "along c": 2.37}, "birefringence_at_long_wavelengths": 0.089, "birefringence_at_589_nm": 0.123, "abbe_number": 13, "onset_of_direct_absorption_at_1_per_μm_eV": 3.31, "onset_above_band_gap_eV": 0.04, "onset_of_direct_absorption_at_10_per_μm_eV": 3.34, "direct_absorption_at_589_nm_per_μm": 0, "efficiency_of_an_ideal_solar_cell_0.5_μm_thick_by_direct_absorption_percent": 2.2}, "structure": {"cell": {"a": 6.233, "c": 14.936}, "sites": [["Tl", "3a", 0, 0, 0], ["Bi", "3a", 0, 0, 0.218], ["Bi", "3a", 0, 0, 0.7191], ["Ac", "3a", 0, 0, 0.4888], ["O", "9b", 0.0368, 0.2928, 0.6193], ["O", "9b", 0.0781, 0.6773, 0.7865]], "relaxed_in": "r²SCAN", "starting_structure": "a calculated one from the Alexandria database"}, "ground_state": {"method": "r²SCAN", "program": "dft", "energy_above_hull_meV_per_atom": 108, "magnetic_order": "none"}, "notes_on_the_results": {"notes": ["Every transition is moved up by 0.78 eV, which makes the least direct gap 3.31 eV, as in HSE06. The band gap in HSE06 is 3.27 eV, and without phonons nothing is absorbed between the two.", "The transition across r²SCAN's least direct gap, at a point near k = (0.1, 0.21, 0.38), is weak: its Kane energy 2|p|²/m is 0.24 eV, as a mean over polarisations (0.25 across c and 0.24 along c). The first transition at that point whose mean Kane energy is 1 eV or more lies 1.72 eV higher. But absorption is strong just above that gap, so the transition across the least direct gap doesn't describe the edge.", "Up to 10 eV, the mean ε₂, smoothed by 0.1 eV, has peaks of 4.9 at 3.8 eV, 7.5 at 5.0 eV and 6.3 at 6.5 eV.", "Spin–orbit coupling, which is left out, narrows the least direct gap by 0.28 eV, and may move the onsets by as much."]}, "run_times": {"this_property": ["HSE06 single point with band energies (10 atoms, 4×4×4 k-mesh, bands at 3 k-points): 21 s on 16 vCPUs (AMD EPYC).", "r²SCAN single point with independent-particle optics, 2 runs (10 atoms, 98 k-points): 9 s (1 k-point for the optics, 30 empty bands) and 2.2 min (47 empty bands, k·p interpolation between the k-points) on 4 vCPUs (AMD EPYC).", "Together these used 15 vCPU-minutes."]}}